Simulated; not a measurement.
{"formula": "BaAsN", "space_group": "P-6m2", "property": "electric field gradients and quadrupole couplings", "method": {"name": "r²SCAN+rVV10", "program": "dft", "known_error": "In our tests on 74 crystals, 83 quadrupole couplings of various elements lay typically 10% from the measured ones, and within 25% four times in five, though small ones can be far off."}, "notes": ["The gradients are for atoms at rest. Vzz is the tensor's principal value of largest size. A coupling is the size of eQVzz/h, for the isotope's tabulated quadrupole moment Q (Stone, IAEA, INDC(NDS)-0833, 2021). A site's number counts its element's sites in the structure's order."], "caution": "The crystal's structure or ground state is in some doubt; see the notes after the results.", "values": {"sites": {"Ba1": {"Vzz_1e21_V_per_m2": -11.9, "asymmetry": 0.0, "isotope": "137Ba", "quadrupole_coupling_size_MHz": 67.8, "highest_NQR_line_MHz": 33.9}, "Ba2": {"Vzz_1e21_V_per_m2": 1.19, "asymmetry": 0.0, "isotope": "137Ba", "quadrupole_coupling_size_MHz": 6.8, "highest_NQR_line_MHz": 3.4}, "As": {"Vzz_1e21_V_per_m2": 24.0, "asymmetry": 0.0, "Vzz_axis": "along c (towards a neighbouring As)", "isotope": "75As", "quadrupole_coupling_size_MHz": 181, "highest_NQR_line_MHz": 90.3}, "N": {"Vzz_1e21_V_per_m2": -7.41, "asymmetry": 0.0, "isotope": "14N", "quadrupole_coupling_size_MHz": 3.66, "highest_NQR_line_MHz": 2.75}}}, "structure": {"cell": {"a": 5.246, "c": 6.539}, "sites": [["Ba", "1a", 0, 0, 0], ["Ba", "1d", "1/3", "2/3", 0.5], ["As", "2i", "2/3", "1/3", 0.1908], ["N", "2g", 0, 0, 0.4128]], "relaxed_in": "r²SCAN+rVV10", "starting_structure": "a calculated one from the Alexandria database"}, "ground_state": {"method": "r²SCAN+rVV10", "program": "dft", "energy_above_hull_meV_per_atom": 27, "magnetic_order": "none"}, "notes_on_the_results": {"notes": ["By Löwdin's projections, As's p orbital along the axis of Vzz holds 0.96 electrons, and the two across it 1.37 each on average. These counts move charge from anions to cations, so they compare only between sites with like neighbours, and to about 0.03 electron. In our tests such counts followed large changes of a gradient, but not always those of about 10%.", "The remaining notes are on the crystal's structure and ground state.", "In r²SCAN+rVV10, a gap as narrow as this crystal's is often half the real one, or less."]}, "run_times": {"this_property": ["r²SCAN+rVV10 single point with electric field gradients (6 atoms, 294 k-points): 10 s on 4 vCPUs (AMD EPYC).", "r²SCAN+rVV10 single point (6 atoms, 294 k-points): 19 s on 4 vCPUs (AMD EPYC).", "Together these used 1.9 vCPU-minutes."]}}